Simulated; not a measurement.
{"formula": "YMo16O44", "space_group": "P1", "property": "effective masses", "method": {"name": "r²SCAN+U without spin–orbit coupling or phonons, as the bare bands' conductivity masses, averaged over each edge's carriers at 300 K", "program": "The DFT code and BoltzTraP2 26.3.1"}, "notes": ["A carrier's mass is the harmonic mean over directions.", "The distance to the next band is the least at one k-point, among the states within 0.1 eV of the edge.", "A density-of-states mass is that of one band with both spins which would hold as many carriers.", "The moments are held in their order, which a real crystal may have lost at 300 K. Another order, even of nearly the same energy, can halve or double a heavy mass.", "Values are capped at 50 mₑ. A heavier mass is only rough, and the interpolation's noise can make it far too light.", "These masses can depend strongly on the U, and with the same U two codes differed by a quarter in one of our tests. Real carriers in such a crystal may hop as small polarons, which are left out.", "Coordinates of k are in the reciprocal axes of the conventional cell.", "The remaining notes are on the crystal's structure and ground state.", "The gap in r²SCAN+U may be too narrow, but a U on Mo or W can also open a gap in a crystal that is really a metal.", "r²SCAN+U can choose the wrong magnetic order, or give one to a crystal that really has none.", "With a U, an order of the d orbitals can distort a crystal far more than it really does."], "caution": "Some of these results are doubtful; see the notes after them.", "structure": {"cell": {"a": 10.884, "b": 10.9, "c": 11.18, "alpha": 90.25, "beta": 118.83, "gamma": 119.95}, "sites": [["Y", "1a", 0, 0, 0], ["Mo", "1a", 0.1989, 0.3421, 0.625], ["Mo", "1a", 0.2303, 0.5761, 0.3822], ["Mo", "1a", 0.2544, 0.6285, 0.8704], ["Mo", "1a", 0.2725, 0.8376, 0.1505], ["Mo", "1a", 0.2786, 0.8586, 0.624], ["Mo", "1a", 0.2844, 0.1231, 0.8527], ["Mo", "1a", 0.2998, 0.1494, 0.4424], ["Mo", "1a", 0.313, 0.4349, 0.147], ["Mo", "1a", 0.6917, 0.57, 0.8525], ["Mo", "1a", 0.7057, 0.8534, 0.5582], ["Mo", "1a", 0.7222, 0.881, 0.1492], ["Mo", "1a", 0.7257, 0.1485, 0.3772], ["Mo", "1a", 0.7337, 0.163, 0.8497], ["Mo", "1a", 0.7545, 0.3763, 0.1284], ["Mo", "1a", 0.778, 0.4286, 0.6245], ["Mo", "1a", 0.8041, 0.655, 0.3771], ["O", "1a", 0.0009, 0.5258, 0.7486], ["O", "1a", 0.0077, 0.4795, 0.2538], ["O", "1a", 0.0436, 0.7697, 0.5039], ["O", "1a", 0.0922, 0.8396, 0.084], ["O", "1a", 0.1709, 0.0074, 0.9196], ["O", "1a", 0.1756, 0.0885, 0.255], ["O", "1a", 0.1755, 0.1994, 0.7428], ["O", "1a", 0.2048, 0.1983, 0.5082], ["O", "1a", 0.2265, 0.4622, 0.4958], ["O", "1a", 0.2312, 0.4787, 0.7439], ["O", "1a", 0.2325, 0.4971, 0.0002], ["O", "1a", 0.2407, 0.4457, 0.2579], ["O", "1a", 0.2457, 0.2525, 0.0832], ["O", "1a", 0.2607, 0.7227, 0.4917], ["O", "1a", 0.2709, 0.7125, 0.2519], ["O", "1a", 0.2778, 0.7786, 0.006], ["O", "1a", 0.279, 0.7568, 0.7466], ["O", "1a", 0.3058, 0.022, 0.7478], ["O", "1a", 0.3152, 0.0048, 0.5051], ["O", "1a", 0.4584, 0.0208, 0.2623], ["O", "1a", 0.4657, 0.4451, 0.7507], ["O", "1a", 0.4921, 0.269, 0.9966], ["O", "1a", 0.4982, 0.6936, 0.4954], ["O", "1a", 0.5058, 0.3086, 0.507], ["O", "1a", 0.5149, 0.7348, 0.0021], ["O", "1a", 0.5381, 0.5559, 0.2498], ["O", "1a", 0.545, 0.9804, 0.7377], ["O", "1a", 0.6896, 0.997, 0.4959], ["O", "1a", 0.6973, 0.9791, 0.2523], ["O", "1a", 0.728, 0.2453, 0.2514], ["O", "1a", 0.7294, 0.2231, 0.9942], ["O", "1a", 0.7353, 0.2877, 0.7489], ["O", "1a", 0.7427, 0.2788, 0.5026], ["O", "1a", 0.7595, 0.7526, 0.9203], ["O", "1a", 0.764, 0.5667, 0.741], ["O", "1a", 0.7757, 0.5062, 0.9963], ["O", "1a", 0.7769, 0.5273, 0.2535], ["O", "1a", 0.7766, 0.541, 0.4988], ["O", "1a", 0.7989, 0.8062, 0.49], ["O", "1a", 0.8285, 0.8041, 0.2585], ["O", "1a", 0.8337, 0.9152, 0.7461], ["O", "1a", 0.8404, 0, 0.086], ["O", "1a", 0.9147, 0.1617, 0.9162], ["O", "1a", 0.9625, 0.2334, 0.4985]], "relaxed_in": "r²SCAN+U (U = 2.7 eV on Mo)", "starting_structure": "a calculated one from the Materials Cloud three-dimensional crystals database, as copied in the data set Massive Atomic Diversity"}, "values": {"electron_mass_mₑ": 2.3, "electron_masses_by_direction_mₑ": {"at 7° from c": 1.0, "at 7° from b": 3.4, "normal to the bc plane": "over 50"}, "electron_density_of_states_mass_mₑ": 2.7, "effective_density_of_conduction_states_at_300_K_per_cm3": 1.1e+20, "conduction_bottom_at": "zone-boundary point k = (0, 0, 0.5)", "distance_to_the_next_conduction_band_of_its_spin_eV": 0.04, "distance_to_the_conduction_bottom_of_the_other_spin_eV": 0.07, "hole_mass_mₑ": 5.7, "hole_masses_by_direction_mₑ": {"along c": 3.4, "along b": 4.7, "normal to the bc plane": "over 50"}, "hole_density_of_states_mass_mₑ": 3.5, "effective_density_of_valence_states_at_300_K_per_cm3": 1.7e+20, "valence_top_at": "zone-boundary point k = (−0.5, 0.5, 0.5)", "distance_to_the_next_valence_band_of_its_spin_eV": 0.03, "distance_to_the_valence_top_of_the_other_spin_eV": 0.09}, "ground_state": {"method": "r²SCAN+U", "program": "dft", "energy_above_hull_meV_per_atom": 3, "magnetic_order": "ferrimagnetic"}, "notes_on_the_results": {"notes": ["Electrons, whose edge lies at the zone-boundary point k = (0, 0, 0.5): 1.02 mₑ at 7° from c, 3.42 at 7° from b and 160 normal to the bc plane, with a harmonic mean of 2.35. Their density-of-states mass, that of one band with both spins which would hold as many carriers as all their valleys do, is 2.68 mₑ. At the edge's own wavevector, the next band of its spin lies 0.39 eV higher. Among the states within 0.1 eV of the edge, that vertical distance falls to about 0.04 eV. The other spin's edge lies about 0.07 eV higher.", "Holes, whose edge lies at the zone-boundary point k = (−0.5, 0.5, 0.5): 3.36 mₑ along c, 4.70 along b and over 75 normal to the bc plane, with a harmonic mean of 5.73. Their density-of-states mass, that of one band with both spins which would hold as many carriers as all their valleys do, is 3.51 mₑ. At the edge's own wavevector, the next band of its spin lies 0.44 eV lower. Among the states within 0.1 eV of the edge, that vertical distance falls to about 0.03 eV. The other spin's edge lies about 0.09 eV lower.", "HSE06 puts the conduction bottom at zone-boundary point k = (0.5, 0, 0), so the electrons' masses may differ from these.", "The remaining notes are on the crystal's structure and ground state.", "The crystal's relaxation began in space group R-3 with 61 atoms in the primitive cell, and didn't keep that symmetry."], "on_the_method": {"known_error": "We have no test on magnets or on bands as narrow as its holes', whose masses depend strongly on the functional and the U, and whose real carriers often hop as small polarons."}}, "run_times": {"this_property": ["r²SCAN+U single point with band energies, 8 runs (61 atoms, 48 k-points, spin-polarised): from 2.9 min (bands at 36 k-points) to 11 min (bands at 270 k-points) on 16 vCPUs (AMD EPYC), summing to 59 min.", "BoltzTraP2, band interpolation and Boltzmann transport (61 atoms, 14 bands, 670 irreducible k-points): 17 s on 4 vCPUs (AMD EPYC).", "Together these used 16 vCPU-hours."]}}